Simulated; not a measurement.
{"formula": "KBiMn2Cl8", "space_group": "P-1", "property": "refractive index and optical absorption", "method": {"name": "r²SCAN+U+rVV10 by independent particles, moved to HSE06's gap, without excitons, local fields, phonons or spin–orbit coupling", "program": "dft", "known_error": "We have no test on magnets, and in our tests on 54 other crystals with direct gaps over 1.2 eV, it missed the refractive index measured below the gap by 3% on average."}, "notes": ["In a magnet one shift for all transitions is crude, and those within an ion's own shell, which colour many such crystals, are missing. If p, d or f levels of Bi form a band edge, spin–orbit coupling mixes them, which can brighten a weak or forbidden transition, though not one that parity forbids, and can shrink the spread between polarisations.", "Spin–orbit coupling, which is left out, narrows the band gap by an estimated 0.87 eV, and may move the onsets by as much. A solar cell's efficiency could be far from this one.", "The onsets share the error of HSE06's gap. In our tests on 44 magnetic insulators of 3d metals, HSE06 missed the measured gap, mostly an edge of absorption, by 0.7 eV on average, and was usually too wide.", "The remaining notes are on the crystal's structure and ground state.", "In our tests on five chlorides and bromides, the gap in r²SCAN with a U was up to 1.5 eV too narrow.", "With spin–orbit coupling a gap in r²SCAN+U+rVV10 is usually too narrow, so it needn't be nearer the real one than the gap without.", "r²SCAN+U+rVV10 can choose the wrong magnetic order, or give one to a crystal that really has none."], "structure": {"cell": {"a": 6.192, "b": 6.324, "c": 8.452, "alpha": 83.56, "beta": 81.89, "gamma": 85.38}, "sites": [["K", "1a", 0, 0, 0], ["Bi", "1b", 0, 0, 0.5], ["Mn", "2i", 0.459, 0.4776, 0.2243], ["Cl", "2i", 0.2399, 0.7954, 0.7213], ["Cl", "2i", 0.2535, 0.3373, 0.4848], ["Cl", "2i", 0.2921, 0.8435, 0.2599], ["Cl", "2i", 0.2791, 0.3684, 0.0111]], "relaxed_in": "r²SCAN+U+rVV10 (U = 1.7 eV on Mn)", "starting_structure": "a calculated one from the Alexandria database"}, "values": {"refractive_index_at_long_wavelengths": 1.89, "electronic_permittivity": 3.57, "refractive_index_at_589_nm": 1.95, "refractive_index_at_589_nm_by_polarisation": {"at 43° from b": 1.92, "at 33° from c": 1.95, "at 48° from b": 1.97}, "birefringence_at_long_wavelengths": 0.047, "birefringence_at_589_nm": 0.056, "abbe_number": 21, "onset_of_direct_absorption_at_1_per_μm_eV": 4.14, "onset_above_band_gap_eV": 0.09, "onset_of_direct_absorption_at_10_per_μm_eV": 4.48, "direct_absorption_at_589_nm_per_μm": 0, "efficiency_of_an_ideal_solar_cell_0.5_μm_thick_by_direct_absorption_percent": 0.0}, "ground_state": {"method": "r²SCAN+U+rVV10", "program": "dft", "energy_above_hull_meV_per_atom": 74, "magnetic_order": "antiferromagnetic"}, "notes_on_the_results": {"notes": ["Every transition is moved up by 0.64 eV, which makes the least direct gap 4.14 eV, as in HSE06. The band gap in HSE06 is 4.05 eV, and without phonons nothing is absorbed between the two.", "The transition across r²SCAN+U+rVV10's least direct gap is weak: its Kane energy 2|p|²/m is 0.53 eV, as a mean over polarisations. The first transition at that point whose mean Kane energy is 1 eV or more lies 0.81 eV higher.", "Some polarisation reaches 1 per μm at 4.14 eV, and at 4.33 eV all of them do, a spread of 0.19 eV. The first polarisation lies at 17° from c and the last at 19° from a, 81° apart.", "Up to 11 eV, the mean ε₂, smoothed by 0.1 eV, has peaks of 3.8 at 5.3 eV and 3.9 at 6.4 eV."]}, "run_times": {"this_property": ["HSE06 single point with band energies (24 atoms, 12 k-points, bands at 8 k-points, spin-polarised): 78 s on 32 vCPUs (Intel Xeon).", "r²SCAN+U+rVV10 single point with independent-particle optics (24 atoms, 72 k-points, 36-point k-mesh for the optics, 246 bands, k·p interpolation between the k-points, spin-polarised): 69 s on 16 vCPUs (AMD EPYC).", "r²SCAN+U+rVV10 single point with independent-particle optics (24 atoms, 72 k-points, 1 k-point for the optics, 77 empty bands, spin-polarised): 1.9 min on 16 vCPUs (Intel Xeon).", "Together these used 90 vCPU-minutes."]}}